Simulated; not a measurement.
{"formula": "NdIr2Si2", "space_group": "I4/mmm", "property": "pair of antisites", "of": {"defect": "Ir and Si on each other's sites", "charge": 0}, "method": {"name": "r²SCAN supercell, relaxed in a fixed cell", "program": "our DFT code", "known_error": "It wasn't checked against measurement; in our tests larger cells changed it by up to 0.52 eV, and may change it by more where the two atoms aren't neighbours or leave their sites."}, "notes": ["Two nearby atoms of unlike elements, from among Ir, Nd and Si, were exchanged in a supercell of 60 atoms that repeats every 10.2 Å, and all atoms were relaxed in the fixed cell.", "The values leave out spin–orbit coupling.", "The remaining notes are on the crystal's structure and ground state.", "Nd is calculated as trivalent, with its 4f electrons held in the core, so their moment and levels are left out. Its PAW file is pslibrary's, regenerated with an added f projector that was set by agreement with VASP.", "The ground state's values with spin–orbit coupling are our DFT code's without it, plus the changes that VASP finds in r²SCAN, since our DFT code can't add it with our PAW files that hold 4f electrons in the core."], "caution": "The crystal's structure or ground state is in some doubt; see the notes after the results.", "values": {"energy_to_exchange_two_nearby_atoms_eV": 3.37}, "structure": {"cell": {"a": 4.099, "c": 10.158}, "sites": [["Nd", "2a", 0, 0, 0], ["Ir", "4d", 0, 0.5, 0.25], ["Si", "4e", 0, 0, 0.3742]], "relaxed_in": "r²SCAN", "starting_structure": "a calculated one from the Materials Project"}, "ground_state": {"method": "r²SCAN", "program": "our DFT code", "energy_above_hull_meV_per_atom": 0, "magnetic_order_without_4f_moments": "none"}, "notes_on_the_results": {"notes": ["The cheapest pair that stays exchanged is Ir–Si (2.41 Å), whose exchange takes 3.37 eV.", "The mean distance to the atoms that were nearest to each site goes from 2.41 to 2.46 Å with Si on Ir's site (3 Si and 1 Ir) and from 2.44 to 2.55 Å with Ir on Si's site (2 Si and 3 Ir, which end at 2.31 to 2.71 Å).", "A learned potential (PET-OMat) gave DFT its first guesses, and found no other low minimum by pushing the atoms around this pair, leaving aside any in which it goes back. Also relaxed: Ir–Nd (5.24 Å), 3.92 eV higher. Ir–Nd (3.26 Å) doesn't count, since on relaxing one of the two atoms goes back to its own site. A further pair was relaxed only with that potential, which puts Nd–Si (3.17 Å) higher, though it can misrank them.", "The remaining notes are on the crystal's structure and ground state.", "Learned potentials relaxed some other structures of this formula and put them higher, and DFT didn't calculate them, so one may still be lower."]}, "run_times": {"this_property": ["The learned potential PET-OMat, relaxations of a supercell with an antisite pair, 2 runs (60 atoms): 34 s (3 defect positions) and 85 s (1 defect position) on 16 vCPUs.", "Our DFT code, r²SCAN relaxation in a fixed cell, 5 runs (60 atoms, 16 k-points): from 45 s (4 steps) to 3.5 min (23 steps) on 16 vCPUs (Intel Xeon), summing to 9.9 min.", "Our DFT code, r²SCAN single point, 8 runs (60 atoms): from 98 s (16 k-points, spin-polarised) to 12 min (144 k-points) on 16 vCPUs (Intel Xeon), summing to 30 min.", "Our DFT code, r²SCAN single point, 2 runs (5 atoms): 9 s (192 k-points) and 25 s (1,728 k-points) on 4 vCPUs (Intel Xeon).", "Together these used 11 vCPU-hours.", "Its runs, timed or not, include those on the perfect crystal."]}}